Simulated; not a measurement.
{"formula": "CoMoF6", "space_group": "R-3", "property": "refractive index and optical absorption", "method": {"name": "r²SCAN+U by independent particles, moved to HSE06's gap, without excitons, local fields, phonons or spin–orbit coupling", "program": "dft", "known_error": "We have no test on magnets, and in our tests on 54 other crystals with direct gaps over 1.2 eV, it missed the refractive index measured below the gap by 3% on average."}, "notes": ["In a magnet one shift for all transitions is crude, and those within an ion's own shell, which colour many such crystals, are missing.", "The onsets share the error of HSE06's gap. In our tests on 44 magnetic insulators of 3d metals, HSE06 missed the measured gap, mostly an edge of absorption, by 0.7 eV on average, and was usually too wide.", "The remaining notes are on the crystal's structure and ground state.", "The gap in r²SCAN+U may be too narrow, but a U on Mo or W can also open a gap in a crystal that is really a metal.", "r²SCAN+U can choose the wrong magnetic order, or give one to a crystal that really has none."], "caution": "Some of these results are doubtful; see the notes after them.", "values": {"refractive_index_at_long_wavelengths": 1.63, "electronic_permittivity": 2.66, "refractive_index_at_589_nm": 1.68, "refractive_index_at_589_nm_by_polarisation": {"across c": 1.67, "along c": 1.68}, "birefringence_at_long_wavelengths": 0.014, "birefringence_at_589_nm": 0.009, "abbe_number": null, "onset_of_direct_absorption_at_1_per_μm_eV": 2.83, "onset_above_band_gap_eV": 0.77, "onset_of_direct_absorption_at_10_per_μm_eV": 5.49, "direct_absorption_at_589_nm_per_μm": 0.031, "efficiency_of_an_ideal_solar_cell_0.5_μm_thick_by_direct_absorption_percent": 7.8}, "structure": {"cell": {"a": 5.131, "c": 14.027}, "sites": [["Co", "3a", 0, 0, 0], ["Mo", "3b", 0, 0, 0.5], ["F", "18f", 0.0103, 0.3758, 0.2501]], "relaxed_in": "r²SCAN+U (U = 2.3 eV on Co and 2.7 eV on Mo)", "starting_structure": "a guess, made by putting other elements into another crystal's structure, and relaxing or resizing it with learned potentials"}, "ground_state": {"method": "r²SCAN+U", "program": "dft", "energy_above_hull_meV_per_atom": 0, "magnetic_order": "ferrimagnetic", "kind_of_order_is_decided_in_this_method": false}, "notes_on_the_results": {"notes": ["Every transition is moved up by 0.52 eV, which makes the least direct gap 2.07 eV, as in HSE06. That is also its band gap.", "The transition across r²SCAN+U's least direct gap, at Γ, is forbidden or nearly so: its Kane energy 2|p|²/m is under 0.01 eV. No transition at that point up to 3.0 eV higher has a mean Kane energy of 1 eV.", "Direct absorption that is under 1 per μm, but can still matter in a thick piece, begins at the least direct gap of 2.07 eV.", "The polarisations' onsets lie close together: their spread, from where one reaches 1 per μm to where all do, is 0.02 eV.", "Up to 9 eV, the mean ε₂, smoothed by 0.1 eV, has 5 peaks, of which the lowest in energy and the most prominent are 0.47 at 3.0 eV, 1.9 at 5.9 eV, 1.3 at 7.0 eV and 2.7 at 8.2 eV.", "Light of 589 nm lies above the direct gap, so the index there is the real part of a complex one, which we haven't tested and which can change fast with the wavelength. The mean index rises by 0.0268 from 656 to 486 nm, for an Abbe number of 25.3, which doesn't count, since the crystal absorbs at or near those wavelengths.", "Sunlight (AM1.5G) offers 13.1 mA/cm² above the band gap of 2.07 eV, of which a film 500 nm thick on a mirror, with no reflection at its front, absorbs 4.9. With only the radiative loss of a perfect absorber with that gap, a film's efficiency would be 7.8%.", "The remaining notes are on the crystal's structure and ground state.", "The magnetic order is undecided, since a last start reached a state below the one that is given, and no other orders were tried there.", "Relaxed from bonds that are long and short in turn from ion to ion, which the starting structure's symmetry forbids, the crystal reaches a state with opposed spins that lies 6.7 meV per Co or Mo atom below the state that is given, with a gap of about 1.7 eV. That shifts atoms by up to 0.05 Å, and the gain includes any tilts or other moves that come with it. So it would distort, and the values are the undistorted crystal's."]}, "run_times": {"this_property": ["HSE06 single point (8 atoms, 4×4×4 k-mesh, spin-polarised): 14 s on 16 vCPUs (AMD EPYC).", "r²SCAN+U single point with independent-particle optics, 2 runs (8 atoms, 432 k-points, spin-polarised): 43 s (1 k-point for the optics, 22 empty bands) and 6.9 min (34 empty bands, k·p interpolation between the k-points) on 4 vCPUs (AMD EPYC).", "Together these used 34 vCPU-minutes."]}}